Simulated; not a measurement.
{"material": "amorphous Zn₀.₇Ti₀.₃O₁.₃ on 4H-SiC", "family": "amorphous insulators on GaN and silicon carbide", "design": {"channel": "4H-SiC", "host": "Zn", "guest": "Ti", "share": 0.3, "nitrogen": 0}, "what": "one cell of amorphous Zn₀.₇Ti₀.₃O₁.₃", "formula": "Ti16Zn38O70", "method": "Quenched from the melt with the learned potential PET-MAD, which also gave the vibrations, and relaxed with its cell in r²SCAN (our DFT code). The gap with vibrations is from one snapshot, so its difference from the gap at rest is noisy. A gap is at Γ. It passes over one filled level for every 20 anions, and up to as many empty ones that are spread over fewer than ten atoms. The optical permittivity is from r²SCAN in VASP.", "check_against_measurements": {"summary": "Barriers for holes were compared with 18 photoemission values from three groups, mostly of simple oxides on GaN. A change of insulator within one group's values was 0.63 eV off, against 1.03 eV for predicting no change, but among the metal oxides alone it was hardly better than predicting no change. Barriers for electrons failed the same check (1.6 eV off, no better than no change), and oxynitrides, the interface's own dipole and the other properties are unchecked.", "properties": {"barrier for holes": {"bar": "missed, with an error in a change of 0.63 eV, where 0.5 was allowed and predicting no change gives 1.03", "least_change_taken_as_resolved": "0.65 eV"}}, "failed": {"barrier for electrons": "an error in a change of 1.63 eV, against a bar of 0.50 and 1.60 for predicting no change"}}, "known_limit": "Against 12 measured cases on GaN and SiC, ten of this method's conduction edges were within about 0.8 eV, as often high as low. MgO's was about 3 eV too low, and that of an oxide of Al and Ti 1.5 eV too high. So a change in the barrier for electrons between insulators was no better than predicting none.", "caveats": ["By our own rule, a cell is partly crystallised if its cations' strongest Bragg peak is over half a perfect crystal's. Glassy ones have 0.15 to 0.4 of it, and some lie between.", "The hybrid's gaps of these glasses can miss those of real films by about 2 eV either way. Silica's is 9.9 eV against a measured 8.9 (Afanas'ev and Stesmans, 2000), and MgO's barriers on GaN are 2.3 eV for holes and 0.1 for electrons, against a measured 1.2 and 2.8 (Supardan and colleagues, 2019)."], "quench_ps": 15.6, "partly_crystallised": false, "density_g_cm3": 4.716, "optical_permittivity_zz": 4.217, "gap_ev": {"r2scan": 2.798, "hse06": 4.017, "dielectric_dependent_pbe0": 4.629, "dielectric_dependent_pbe0_with_vibrations": 4.482}, "cations": {"Ti": {"anions_around": 5.062, "median_bond_angstrom": 1.883}, "Zn": {"anions_around": 4.105, "median_bond_angstrom": 1.983}}, "largest_force_left_ev_angstrom": 0.041, "structure_from_learned_potential": {"lattice_angstrom": [[11.542, 0.0, 0.0], [0.0, 11.542, 0.0], [0.0, 0.0, 11.542]], "sites_fractional": [["O", 0.1001, 0.9443, 0.4554], ["Zn", 0.1507, 0.7895, 0.4206], ["O", 0.3234, 0.957, 0.6044], ["Zn", 0.6719, 0.5449, 0.4846], ["Zn", 0.8538, 0.1661, 0.6304], ["Zn", 0.8913, 0.9441, 0.0184], ["Ti", 0.87, 0.6822, 0.4571], ["O", 0.4304, 0.3674, 0.4204], ["O", 0.6612, 0.5859, 0.7068], ["O", 0.7126, 0.446, 0.3471], ["Zn", 0.3405, 0.7718, 0.2309], ["Zn", 0.3682, 0.6565, 0.4742], ["Zn", 0.273, 0.153, 0.9043], ["Zn", 0.068, 0.4621, 0.1403], ["O", 0.562, 0.0615, 0.7212], ["O", 0.8499, 0.9491, 0.325], ["Ti", 0.6031, 0.9337, 0.1077], ["O", 0.6472, 0.3896, 0.5631], ["Ti", 0.1141, 0.9523, 0.8715], ["O", 0.787, 0.2213, 0.2973], ["O", 0.455, 0.4054, 0.9923], ["Zn", 0.6902, 0.8303, 0.8877], ["Ti", 0.7661, 0.3675, 0.0267], ["Zn", 0.3832, 0.4299, 0.835], ["Ti", 0.3512, 0.1047, 0.1981], ["Zn", 0.8539, 0.4959, 0.2713], ["Zn", 0.3687, 0.5424, 0.0752], ["Zn", 0.8941, 0.6454, 0.0342], ["O", 0.4989, 0.6324, 0.8691], ["O", 0.5814, 0.9288, 0.4948], ["O", 0.3372, 0.7183, 0.0775], ["O", 0.2241, 0.3075, 0.3623], ["Zn", 0.0955, 0.525, 0.4161], ["O", 0.6901, 0.7132, 0.4626], ["O", 0.4238, 0.9729, 0.144], ["O", 0.3074, 0.9927, 0.889], ["O", 0.7551, 0.2551, 0.7353], ["Ti", 0.6963, 0.4006, 0.7245], ["O", 0.4472, 0.5123, 0.2271], ["O", 0.5302, 0.8763, 0.9439], ["O", 0.1382, 0.8562, 0.9986], ["O", 0.0356, 0.678, 0.4582], ["Zn", 0.0725, 0.7738, 0.1457], ["Zn", 0.4749, 0.0085, 0.8558], ["Zn", 0.1593, 0.0227, 0.5917], ["Zn", 0.6876, 0.8281, 0.5861], ["O", 0.2348, 0.7258, 0.5707], ["Zn", 0.9326, 0.9615, 0.4691], ["O", 0.8714, 0.822, 0.5461], ["O", 0.0252, 0.3022, 0.7323], ["O", 0.4554, 0.7734, 0.6703], ["O", 0.099, 0.1074, 0.91], ["O", 0.7574, 0.8507, 0.7358], ["O", 0.8554, 0.4664, 0.7375], ["Zn", 0.5833, 0.8006, 0.3658], ["Zn", 0.2829, 0.9264, 0.0511], ["O", 0.1807, 0.8251, 0.2598], ["Zn", 0.5855, 0.4393, 0.2498], ["Ti", 0.958, 0.4093, 0.6293], ["Zn", 0.2205, 0.3724, 0.9931], ["O", 0.4118, 0.7953, 0.3778], ["O", 0.2586, 0.562, 0.3826], ["O", 0.0707, 0.3167, 0.0394], ["O", 0.2663, 0.3001, 0.8379], ["O", 0.0615, 0.6176, 0.0638], ["O", 0.9125, 0.8011, 0.1064], ["Ti", 0.47, 0.41, 0.5795], ["O", 0.2411, 0.4423, 0.1658], ["O", 0.5327, 0.162, 0.942], ["O", 0.9162, 0.2992, 0.5179], ["O", 0.3126, 0.0757, 0.3562], ["O", 0.7762, 0.679, 0.9163], ["O", 0.4694, 0.2164, 0.218], ["Zn", 0.6441, 0.5802, 0.914], ["O", 0.9326, 0.022, 0.6316], ["O", 0.0114, 0.1329, 0.3262], ["O", 0.5013, 0.5694, 0.5269], ["Zn", 0.7528, 0.3021, 0.4456], ["Ti", 0.2968, 0.8213, 0.684], ["O", 0.8564, 0.6647, 0.3011], ["O", 0.3899, 0.5172, 0.6916], ["Ti", 0.585, 0.0745, 0.5632], ["O", 0.8475, 0.2565, 0.9699], ["O", 0.9726, 0.7192, 0.7271], ["O", 0.2728, 0.7569, 0.8284], ["O", 0.2684, 0.5231, 0.9352], ["Zn", 0.1876, 0.6675, 0.9552], ["Zn", 0.0767, 0.1548, 0.0849], ["Ti", 0.3191, 0.4391, 0.3054], ["O", 0.6367, 0.3256, 0.1215], ["Zn", 0.8291, 0.6333, 0.7564], ["Ti", 0.9167, 0.8751, 0.7092], ["Ti", 0.4845, 0.2672, 0.0497], ["Ti", 0.8728, 0.0915, 0.2579], ["O", 0.1866, 0.1795, 0.5534], ["O", 0.8447, 0.4882, 0.0984], ["O", 0.3395, 0.3187, 0.6056], ["Zn", 0.4113, 0.7609, 0.93], ["Ti", 0.5033, 0.6282, 0.7056], ["O", 0.6612, 0.0438, 0.1945], ["O", 0.9317, 0.0733, 0.1136], ["Zn", 0.9922, 0.2635, 0.8904], ["O", 0.1298, 0.9106, 0.7179], ["O", 0.0897, 0.4864, 0.5889], ["Zn", 0.3962, 0.9548, 0.4544], ["Zn", 0.8037, 0.8107, 0.2324], ["O", 0.9527, 0.9265, 0.8619], ["Ti", 0.3203, 0.2284, 0.4694], ["Zn", 0.0868, 0.6536, 0.6276], ["O", 0.4658, 0.1465, 0.497], ["O", 0.6907, 0.4246, 0.8991], ["Zn", 0.0462, 0.2838, 0.3844], ["Zn", 0.1899, 0.2884, 0.6891], ["O", 0.3293, 0.2068, 0.0603], ["O", 0.7178, 0.145, 0.5242], ["Zn", 0.1446, 0.0143, 0.3111], ["Zn", 0.6025, 0.206, 0.798], ["Zn", 0.6331, 0.1958, 0.244], ["O", 0.0104, 0.4343, 0.3034], ["O", 0.7274, 0.9348, 0.0098], ["O", 0.6333, 0.8101, 0.206], ["O", 0.5336, 0.3573, 0.7403], ["O", 0.196, 0.0579, 0.1553], ["O", 0.8571, 0.5446, 0.5265]]}, "structure_after_r2scan": {"lattice_angstrom": [[11.386, 0.113, 0.003], [0.113, 11.715, -0.034], [0.003, -0.034, 11.537]], "sites_fractional": [["O", 0.1038, 0.947, 0.4546], ["Zn", 0.143, 0.7912, 0.4171], ["O", 0.332, 0.95, 0.6009], ["Zn", 0.6708, 0.5489, 0.4905], ["Zn", 0.8568, 0.1674, 0.6294], ["Zn", 0.8952, 0.9416, 0.0167], ["Ti", 0.8621, 0.689, 0.4618], ["O", 0.4339, 0.3728, 0.4173], ["O", 0.655, 0.5783, 0.7143], ["O", 0.7116, 0.4512, 0.3518], ["Zn", 0.339, 0.7613, 0.2295], ["Zn", 0.3668, 0.655, 0.4717], ["Zn", 0.2752, 0.147, 0.9031], ["Zn", 0.0646, 0.463, 0.1343], ["O", 0.5653, 0.0599, 0.7193], ["O", 0.855, 0.9519, 0.3249], ["Ti", 0.6084, 0.94, 0.1069], ["O", 0.6499, 0.3907, 0.5663], ["Ti", 0.1066, 0.9538, 0.8695], ["O", 0.7892, 0.224, 0.3005], ["O", 0.4575, 0.3983, 0.9919], ["Zn", 0.6913, 0.825, 0.8887], ["Ti", 0.7676, 0.3687, 0.0299], ["Zn", 0.3829, 0.4202, 0.8337], ["Ti", 0.3536, 0.1079, 0.2001], ["Zn", 0.848, 0.5036, 0.27], ["Zn", 0.3717, 0.5371, 0.0712], ["Zn", 0.8958, 0.6467, 0.0312], ["O", 0.4967, 0.6296, 0.8803], ["O", 0.5707, 0.9371, 0.4864], ["O", 0.3362, 0.7083, 0.0771], ["O", 0.2226, 0.3077, 0.3621], ["Zn", 0.0919, 0.5262, 0.4147], ["O", 0.6829, 0.7206, 0.4774], ["O", 0.4294, 0.9798, 0.1423], ["O", 0.3144, 0.9906, 0.8893], ["O", 0.758, 0.2533, 0.7387], ["Ti", 0.6955, 0.3957, 0.7275], ["O", 0.4454, 0.5117, 0.2257], ["O", 0.532, 0.8746, 0.9467], ["O", 0.14, 0.8651, 0.9976], ["O", 0.0326, 0.6787, 0.4551], ["Zn", 0.0801, 0.7727, 0.1364], ["Zn", 0.4823, 0.0064, 0.8557], ["Zn", 0.1663, 0.0199, 0.5922], ["Zn", 0.6247, 0.8203, 0.6049], ["O", 0.2363, 0.7276, 0.5716], ["Zn", 0.9333, 0.9687, 0.4714], ["O", 0.8792, 0.8277, 0.543], ["O", 0.0277, 0.3049, 0.7325], ["O", 0.4691, 0.773, 0.6735], ["O", 0.0968, 0.1077, 0.9079], ["O", 0.7399, 0.847, 0.7284], ["O", 0.8533, 0.463, 0.7374], ["Zn", 0.5886, 0.8033, 0.3642], ["Zn", 0.2828, 0.937, 0.0513], ["O", 0.1804, 0.8254, 0.2575], ["Zn", 0.5824, 0.4334, 0.2567], ["Ti", 0.9605, 0.4099, 0.6291], ["Zn", 0.2275, 0.3618, 0.9995], ["O", 0.4138, 0.7883, 0.374], ["O", 0.2561, 0.5625, 0.3804], ["O", 0.0712, 0.3148, 0.0395], ["O", 0.2702, 0.2918, 0.8389], ["O", 0.0656, 0.618, 0.0567], ["O", 0.915, 0.7996, 0.1048], ["Ti", 0.4685, 0.4118, 0.5774], ["O", 0.2389, 0.4379, 0.1659], ["O", 0.5392, 0.1577, 0.9434], ["O", 0.9183, 0.3028, 0.5175], ["O", 0.3191, 0.0761, 0.3582], ["O", 0.7776, 0.6767, 0.9125], ["O", 0.4713, 0.217, 0.2198], ["Zn", 0.6478, 0.5776, 0.9155], ["O", 0.9301, 0.0211, 0.6353], ["O", 0.011, 0.1348, 0.3234], ["O", 0.4985, 0.5681, 0.5311], ["Zn", 0.7528, 0.3051, 0.4471], ["Ti", 0.2951, 0.8226, 0.685], ["O", 0.8445, 0.6689, 0.3061], ["O", 0.3877, 0.5159, 0.6964], ["Ti", 0.5854, 0.0784, 0.5611], ["O", 0.8494, 0.2575, 0.9729], ["O", 0.9662, 0.7216, 0.7241], ["O", 0.2799, 0.7476, 0.8262], ["O", 0.2675, 0.5106, 0.9345], ["Zn", 0.1935, 0.6576, 0.9468], ["Zn", 0.0737, 0.1557, 0.0846], ["Ti", 0.3177, 0.4395, 0.3041], ["O", 0.6387, 0.3255, 0.1249], ["Zn", 0.8292, 0.628, 0.7504], ["Ti", 0.8973, 0.8716, 0.701], ["Ti", 0.489, 0.2635, 0.0501], ["Ti", 0.8694, 0.0907, 0.2551], ["O", 0.1959, 0.1739, 0.5598], ["O", 0.8483, 0.4909, 0.0972], ["O", 0.3294, 0.3331, 0.5987], ["Zn", 0.4118, 0.7646, 0.9374], ["Ti", 0.4979, 0.6237, 0.718], ["O", 0.676, 0.0494, 0.1895], ["O", 0.9327, 0.0695, 0.1122], ["Zn", 0.9944, 0.2634, 0.8895], ["O", 0.1445, 0.9107, 0.7196], ["O", 0.0877, 0.4909, 0.5877], ["Zn", 0.3942, 0.9477, 0.4467], ["Zn", 0.8108, 0.8157, 0.2336], ["O", 0.9488, 0.9239, 0.8561], ["Ti", 0.3182, 0.2306, 0.4711], ["Zn", 0.0844, 0.6568, 0.6234], ["O", 0.4693, 0.1645, 0.5054], ["O", 0.6904, 0.4223, 0.9019], ["Zn", 0.0411, 0.2875, 0.371], ["Zn", 0.1929, 0.2871, 0.6912], ["O", 0.331, 0.207, 0.0608], ["O", 0.7201, 0.1454, 0.5228], ["Zn", 0.145, 0.0163, 0.3102], ["Zn", 0.6032, 0.2025, 0.7966], ["Zn", 0.6357, 0.1966, 0.2468], ["O", 0.0072, 0.4388, 0.3004], ["O", 0.7297, 0.9351, 0.0042], ["O", 0.6378, 0.8199, 0.206], ["O", 0.5312, 0.3517, 0.7402], ["O", 0.1975, 0.0615, 0.1559], ["O", 0.8521, 0.5552, 0.5351]]}, "run_times": ["r²SCAN and HSE06 on the channel's crystal in our DFT code (8 atoms): 8 s on 16 vCPUs (Intel Xeon).", "melt, quench and vibrations of the glass with PET-MAD, 6 runs (124 atoms): 2,600 to 3,142 s each on 4 vCPUs (AMD EPYC).", "r²SCAN relaxation of the glass in our DFT code, 6 runs (124 atoms): 195 to 1,601 s each on 16 vCPUs (AMD EPYC, Intel Xeon).", "levels of the glass in our DFT code, once with HSE06 and twice with dielectric-dependent PBE0, 6 runs (124 atoms): 443 to 730 s each on 16 vCPUs (AMD EPYC, Intel Xeon).", "melt and quench of the insulator on the channel with PET-MAD, 10 runs (295 atoms): 630 to 1,746 s each on 16 vCPUs (AMD EPYC, Intel Xeon).", "r²SCAN relaxation of the stack in our DFT code, 10 runs (391 atoms): 179 to 427 s each on 16 vCPUs (AMD EPYC, Intel Xeon)."]}